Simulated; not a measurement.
{"formula": "MgBr2", "space_group": "P-3m1", "property": "relaxed structure and ground state", "method": {"name": "r²SCAN", "program": "ABINIT 10.8.3", "in_general": "The crystal is relaxed with density functional theory in ABINIT, a plane-wave PAW code, using r²SCAN, a meta-GGA functional, with spin. DFT starts from a learned potential's guess (PET-MAD or PET-OMat) where that lies near the starting structure, and from the starting structure too where the guess goes far. A few collinear magnetic orders are tried wherever a moment survives, and the relaxation keeps the starting symmetry unless such an order lowers it. All this is at 0 K, for perfectly ordered crystals, without zero-point energy, spin–orbit coupling, a Hubbard U or long-range dispersion forces. ABINIT's PAW files are the JTH set, which was made with PBE."}, "structure": {"cell": {"a": 3.852, "c": 6.537}, "sites": [["Mg", "1a", 0, 0, 0], ["Br", "2d", "1/3", "2/3", 0.229]], "relaxed_in": "r²SCAN", "starting_structure": "a calculated one from the Materials Project", "before_relaxation": {"space_group": "P-3m1", "cell": {"a": 3.857, "c": 6.402}, "sites": [["Mg", "1a", 0, 0, 0], ["Br", "2d", "1/3", "2/3", 0.2335]]}}, "values": {"volume_Å3_per_atom": 28.0, "density_g_per_cm3": 3.64, "formation_energy_eV_per_atom": -1.721, "band_gap_eV": 5.28, "least_direct_gap_eV": 5.28, "magnetic_order": "none"}, "measured": ["Measured at an unlisted temperature: a = 3.810 Å and c = 6.260 Å (Wyckoff, Crystal Structures, volume 1, 1963; COD 9009107). The relaxed volume is 6.7% larger. Only the cell is compared, since that entry's coordinates are uncertain."], "notes_on_the_results": {"notes": ["Relaxed MgBr₂: space group P-3m1, 3 atoms in the primitive cell, 28.00 Å³ per atom, 3.64 g/cm³", "Neighbours: Mg has 6 Br at 2.68 Å [MgBr₆ octahedron]. Br has 3 Mg at 2.68 Å. The shortest Mg–Mg distance is 3.85 Å.", "The strongest bonds, judged by their lengths, form layers, and the shortest contact between those is Br–Br at 4.18 Å.", "Formation energy: −1.721 eV per atom, from hcp Mg (space group P6_3/mmc) and solid Br₂ (space group Cmce).", "Magnetism: no moments survive from a start with parallel spins.", "Band gap (r²SCAN): 5.28 eV, direct, at Γ. The valence bands are as high at a point near k = (0.04, 0.04, 0), to within 0.01 eV. Here k is in the reciprocal axes of the conventional cell."]}, "run_times": {"this_calculation": ["ABINIT, r²SCAN single point (3 atoms, 75 k-points, spin-polarised, light settings): 48 s on 16 vCPUs (AMD EPYC).", "The learned potential PET-OMat, finite-difference Hessian to precondition DFT's relaxation, 2 runs (3 atoms): 11 s each on 4 vCPUs (AMD EPYC).", "ABINIT, r²SCAN relaxation, 2 runs (3 atoms, 3 steps): 1.7 min (75 k-points) and 4.2 min (288 k-points) on 16 vCPUs (AMD EPYC).", "ABINIT, r²SCAN single point with band energies (3 atoms, 144 k-points, bands at 114 k-points): 77 s on 16 vCPUs (AMD EPYC).", "Together these used 2.2 vCPU-hours."]}}